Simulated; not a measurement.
{"formula": "InAlP2", "space_group": "P-4m2", "property": "a dopant's or impurity's charge states, levels and formation energy", "of": {"defect": "interstitial Ta"}, "series": ["Guests between the atoms in InAlP2 (P-4m2)", "Ta between the atoms in different crystals"], "results": {"r²SCAN": {"method": {"name": "r²SCAN supercell at one k-point, searched from several starting structures in PBEsol, corrected for its size, and set against HSE06's band edges, with the energies of the states that are stable or nearly so from a larger supercell of 96 atoms", "program": "VASP 6.6.1 for the supercells and the alignment of the band edges, and our DFT code for the host's permittivities, gap in HSE06 and competing phases, with our own scripts for the search, the relaxations and the size correction", "known_error": "As it's run here, against 10 measured levels of interstitials (all in Si or Ge), this method was 0.08 eV off on average, or 7% of the gap (18% at worst), where guessing mid-gap is 27% off. Any that it didn't find in the gap (2) count as at its edge. That passed our mark. As it's run here, against 33 measured levels of 4d and 5d metals on a site (21 in Si or Ge), this method was 0.18 eV off on average, or 14% of the gap (35% at worst), and mostly too high, where guessing mid-gap is 26% off. Any that it didn't find in the gap (5) count as at its edge. That passed our mark. The tests of the method as it's run here weren't blind: the calculation, and our rules for which values count, were refined after results on those cases had been seen, though nothing was fitted to them. Formation energies were checked only for 8 interstitial 3d metals in Si, and were 0.43 eV (16%) from measured ones on average, and mostly too low.", "formation_energies": "They are VASP's, all lowered by 0.04 eV, which is our DFT code's difference from it on single points at a charge of +1, each with its own elements. That is because VASP's PAW files here are lighter."}, "values": {"host_band_gap_in_HSE06_eV": 2.27, "stable_charges": [4, 2, 1, 0, -1], "further_charges_may_be_stable": true, "transition_levels": [{"charges": "+4/+2", "above_valence_band_eV": 0.34, "below_conduction_band_eV": 1.93}, {"charges": "+2/+1", "above_valence_band_eV": 1.12, "below_conduction_band_eV": 1.15}, {"charges": "+1/0", "above_valence_band_eV": 1.7, "below_conduction_band_eV": 0.57}, {"charges": "0/-1", "above_valence_band_eV": 2.18, "below_conduction_band_eV": 0.09}], "formation_energy_with_fermi_level_at_valence_band_top_eV": {"+5": 2.23, "+4": 2.21, "+3": 2.55, "+2": 2.89, "+1": 4.01, "0": 5.71, "-1": 7.89}, "formation_energy_with_fermi_level_in_mid_gap_eV": 5.15, "growth_for_these_energies": {"favours_the_defect": "most", "chemical_potentials_from_elements_at_0_K_eV": {"Ta": -1.29}, "in_equilibrium_with": ["the phases into which the crystal would decompose, in its place", "elemental In", "solid InP from the Materials Project", "solid TaP from the Materials Project"]}, "unpaired_electrons": {"+4": 1, "+2": 3, "+1": 2, "0": 1, "-1": 0}, "capture_of_a_carrier": {"charge_before": 2, "captures": "electron", "zero_phonon_line_eV": 1.15, "relaxation_energy_eV": 0.14, "mean_phonon_energy_meV": 37, "huang_rhys_factor": 3.8, "classical_barrier_to_nonradiative_capture_eV": 1.86, "emission_peak_if_radiative_eV": 1.01, "emission_width_at_300_K_eV": 0.21}}, "bader_charges": {"method": "Bader's partition of r²SCAN's density in our DFT code, on VASP's structures and spins, in units of e. They are usually much smaller than formal charges.", "by_the_cell's_charge": {"+4": {"guest": 1.46, "nearest_neighbours": [{"element": "P", "count": 4, "mean_charge": -1.51, "in_the_perfect_crystal": -1.59}]}, "+2": {"guest": 1.04, "nearest_neighbours": [{"element": "In", "count": 2, "mean_charge": 0.9, "in_the_perfect_crystal": 0.97}, {"element": "Al", "count": 2, "mean_charge": 2.2, "in_the_perfect_crystal": 2.2}, {"element": "P", "count": 6, "mean_charge": -1.58, "in_the_perfect_crystal": -1.59}]}, "+1": {"guest": 0.82, "nearest_neighbours": [{"element": "In", "count": 2, "mean_charge": 0.86, "in_the_perfect_crystal": 0.97}, {"element": "Al", "count": 2, "mean_charge": 2.21, "in_the_perfect_crystal": 2.2}, {"element": "P", "count": 6, "mean_charge": -1.61, "in_the_perfect_crystal": -1.59}]}, "0": {"guest": 0.73, "nearest_neighbours": [{"element": "In", "count": 2, "mean_charge": 0.79, "in_the_perfect_crystal": 0.97}, {"element": "Al", "count": 2, "mean_charge": 2.21, "in_the_perfect_crystal": 2.2}, {"element": "P", "count": 6, "mean_charge": -1.64, "in_the_perfect_crystal": -1.59}]}, "−1": {"guest": 0.48, "nearest_neighbours": [{"element": "In", "count": 2, "mean_charge": 0.76, "in_the_perfect_crystal": 0.97}, {"element": "Al", "count": 2, "mean_charge": 2.22, "in_the_perfect_crystal": 2.2}, {"element": "P", "count": 6, "mean_charge": -1.66, "in_the_perfect_crystal": -1.59}]}}}, "second_code": {"method": "Our DFT code repeated the stable states in r²SCAN as single points on VASP's structures and spins, with its own PAW files and its own energies of the elements. It then searched each for a lower electronic state, with the spin free and the atoms held. The structures, the band edges, any change in a larger supercell and any hydrogen-like estimate are taken from the first calculation, so those aren't checked.", "levels_above_valence_band": {"(+4/+2)": {"VASP_eV": 0.34, "dft_eV": 0.34, "difference_as_percent_of_the_gap": -0.2}, "(+2/+1)": {"VASP_eV": 1.12, "dft_eV": 1.12, "difference_as_percent_of_the_gap": 0.2}, "(+1/0)": {"VASP_eV": 1.7, "dft_eV": 1.7, "difference_as_percent_of_the_gap": 0.2}, "(0/−1)": {"VASP_eV": 2.18, "dft_eV": 2.17, "difference_as_percent_of_the_gap": -0.2}}, "formation_energy_from_the_elements_in_mid_gap": {"VASP_eV": 3.89, "dft_eV": 3.85, "difference_as_percent": -1.1}, "search_by_charge": {"+4": "It found no state more than 0.05 eV lower.", "+2": "It found no state more than 0.05 eV lower.", "+1": "It found no state more than 0.05 eV lower.", "0": "It found no state more than 0.05 eV lower.", "−1": "It found no state more than 0.05 eV lower."}}, "g0w0": {"method": "Our DFT code ran G₀W₀ from r²SCAN, without spin–orbit coupling, on the host's own cell, with a k-mesh of 4×4×3, and on the defect's closed shells, with the supercell's 48 sites and one k-point. A closed shell's quasiparticle gives the level with the atoms held, and our own code corrects that for the cell's size, taking its charge as a point. VASP's energy of the relaxation that follows is added where an electron leaves, and subtracted where one arrives. A level that takes several electrons at once is the mean of its steps. These levels weren't converged in the cell's size or checked against measurements, and a d or f level can depend strongly on the functional from which G₀W₀ starts.", "host's_gap_eV": 2.49, "levels": {"(0/−1)": {"r²SCAN's_level_as_percent_of_HSE06's_gap": 96, "G₀W₀'s_level_above_its_valence_band_eV": 2.32, "as_percent_of_its_gap": 93, "steps": [{"from_charge": -1, "to_charge": 0, "G₀W₀'s_level_with_the_atoms_held_eV": 2.2, "r²SCAN's_relaxation_energy_eV": 0.12}]}}}}, "HSE06": {"method": {"name": "HSE06 supercell at one k-point, with the atoms relaxed from where r²SCAN left them after a search in PBEsol, and corrected for its size, with r²SCAN's changes of energy in a larger supercell of 96 atoms", "program": "Our DFT code, after the semilocal runs in VASP 6.6.1, with our own scripts for the search, the relaxations and the size correction", "known_error": "As it's run here, against 9 measured levels of interstitials (all in Si or Ge), this method was 0.13 eV off on average, or 12% of the gap (28% at worst), where guessing mid-gap is 26% off. Any that it didn't find in the gap (2) count as at its edge. That missed our pass mark, since it lacked over a fifth of the levels. It gave no value for 1 more. As it's run here, against 33 measured levels of 4d and 5d metals on a site (21 in Si or Ge), this method was 0.12 eV off on average, or 10% of the gap (32% at worst), and mostly too high, where guessing mid-gap is 26% off. Any that it didn't find in the gap (6) count as at its edge. That passed our mark. The tests of the method as it's run here weren't blind: the calculation, and our rules for which values count, were refined after results on those cases had been seen, though nothing was fitted to them."}, "values": {"host_band_gap_eV": 2.27, "stable_charges": [4, 2, 1, 0, -1], "further_charges_may_be_stable": true, "transition_levels": [{"charges": "+4/+2", "above_valence_band_eV": 0.28, "below_conduction_band_eV": 1.99}, {"charges": "+2/+1", "above_valence_band_eV": 1.15, "below_conduction_band_eV": 1.12}, {"charges": "+1/0", "above_valence_band_eV": 1.74, "below_conduction_band_eV": 0.52}, {"charges": "0/-1", "above_valence_band_eV": 2.22, "below_conduction_band_eV": 0.05}], "capture_of_a_carrier": {"charge_before": 1, "captures": "hole", "zero_phonon_line_eV": 1.15, "relaxation_energy_eV": 0.16, "mean_phonon_energy_meV": 38, "huang_rhys_factor": 4.2, "classical_barrier_to_nonradiative_capture_eV": 1.52, "emission_peak_if_radiative_eV": 0.99, "emission_width_at_300_K_eV": 0.23}}}, "DD-RSH-CAM": {"method": {"name": "DD-RSH-CAM supercell at one k-point, with the atoms relaxed from where r²SCAN left them after a search in PBEsol, and corrected for its size, with r²SCAN's changes of energy in a larger supercell of 96 atoms", "program": "Our DFT code, after the semilocal runs in VASP 6.6.1, with our own scripts for the search, the relaxations and the size correction", "known_error": "As it's run here, against 9 measured levels of interstitials (all in Si or Ge), this method was 0.23 eV off on average, or 20% of the gap (54% at worst), and mostly too high, where guessing mid-gap is 26% off. Any that it didn't find in the gap (2) count as at its edge. That missed our pass mark, since it lacked over a fifth of the levels. It gave no value for 1 more. As it's run here, against 31 measured levels of 4d and 5d metals on a site (21 in Si or Ge), this method was 0.17 eV off on average, or 13% of the gap (32% at worst), and mostly too high, where guessing mid-gap is 25% off. Any that it didn't find in the gap (6) count as at its edge. That passed our mark. It gave no value for 2 more. The tests of the method as it's run here weren't blind: the calculation, and our rules for which values count, were refined after results on those cases had been seen, though nothing was fitted to them."}, "values": {"host_band_gap_eV": 2.38, "stable_charges": [5, 4, 2, 1, 0, -1], "further_charges_may_be_stable": true, "transition_levels": [{"charges": "+5/+4", "above_valence_band_eV": 0.02, "below_conduction_band_eV": 2.36}, {"charges": "+4/+2", "above_valence_band_eV": 0.31, "below_conduction_band_eV": 2.07}, {"charges": "+2/+1", "above_valence_band_eV": 1.23, "below_conduction_band_eV": 1.14}, {"charges": "+1/0", "above_valence_band_eV": 1.83, "below_conduction_band_eV": 0.55}, {"charges": "0/-1", "above_valence_band_eV": 2.27, "below_conduction_band_eV": 0.1}], "capture_of_a_carrier": {"charge_before": 1, "captures": "hole", "zero_phonon_line_eV": 1.23, "relaxation_energy_eV": 0.16, "mean_phonon_energy_meV": 38, "huang_rhys_factor": 4.1, "classical_barrier_to_nonradiative_capture_eV": 1.87, "emission_peak_if_radiative_eV": 1.08, "emission_width_at_300_K_eV": 0.23}}}}, "agreement": "The functionals r²SCAN, HSE06 and DD-RSH-CAM agree that this defect can turn positive (a donor level) or negative (an acceptor level), but not on its charges: in r²SCAN and HSE06 it is stable at a charge of +4, +2, +1, 0 and −1; in DD-RSH-CAM at +5, +4, +2, +1, 0 and −1. A level counts here however deep it is, and needn't dope the crystal. Further charges may be stable in each. Of the levels that can be compared, (+4/+2) differs most: r²SCAN, HSE06 and DD-RSH-CAM put it 15%, 12% and 13% of the way up their gaps, and differ by 3% of the gap. These results aren't independent: the hybrids start from r²SCAN's structures and spins, or from each other's, and try no other charge, and r²SCAN takes HSE06's band edges.", "formation_energy_from_the_elements_in_mid_gap": {"about": "The guest comes from its element at 0 K, and any atom that it replaces returns to its own, so no compound limits their chemical potentials. The Fermi level is in the middle of HSE06's gap, and each method has its own lowest charge there. The elements have r²SCAN's structures and magnetic orders in each method, but for weak moments and moves worth under 0.05 eV, and any change that r²SCAN found in a larger supercell is added in each. Unless it's noted otherwise, the r²SCAN and rev-vdW-DF2 values are VASP's, shifted by our DFT code's difference from it on single points in r²SCAN. The HSE06 value comes from the same code and supercells as its levels, with no dispersion forces. The rev-vdW-DF2 value comes from single points in VASP on r²SCAN's structures and spins, at each charge within 0.5 eV of the lowest in r²SCAN. HSE06's and rev-vdW-DF2's formation energies haven't been checked against measurements. The charge in mid-gap is +1 in r²SCAN, +2 in HSE06, +1 in rev-vdW-DF2. HSE06's value rests on elemental Ta, and a hybrid is poorly suited to a metal with partly filled d bands.", "r²SCAN": {"program": "VASP, shifted towards our DFT code", "charge": 1, "energy_eV": 3.85}, "HSE06": {"program": "our DFT code", "charge": 2, "energy_eV": 3.79, "by_charge_with_fermi_level_at_valence_band_top_eV": {"+4": 0.97, "+2": 1.52, "+1": 2.67, "0": 4.41, "−1": 6.63}}, "rev-vdW-DF2": {"program": "VASP, shifted towards our DFT code", "charge": 1, "energy_eV": 3.9}, "agreement": {"on_the_sign": "they agree", "spread_eV": 0.11, "spread_as_percent_of_the_mean_size": 3}}, "explaining_quantities": {"about": "These are for the first supercell, and the charges that came out stable, except those whose energy is only an estimate. Each functional relaxes from the last one's structure, and stops once it's predicted to gain under 8 meV more (16 in r²SCAN, after its first step), so distances may be a few hundredths of an Å off its own minimum, or still the last one's. One k-point can split bonds that should be equal, by as much as 6% for a soft centre in a narrow gap, and so a splitting of that size doesn't show a real distortion. A guest's move off its site may be false too. Orbitals are Kohn–Sham ones at the supercell's one k-point, which misses the band edges, and count from that functional's own valence-band top with no correction for the cell's charge, so they aren't transition levels. The nearest atoms needn't all be bonded.", "host_band_edges_on_r²SCAN's_structure_with_the_mean_potentials_aligned": {"r²SCAN": {"valence_band_top_eV": 0.0, "conduction_band_bottom_eV": 1.92}, "HSE06": {"valence_band_top_eV": -0.27, "conduction_band_bottom_eV": 2.0}}, "host_static_permittivity_in_r²SCAN_principal_values": [10.9, 10.9, 11.0], "r²SCAN": {"moments_and_shares": "within VASP's atomic spheres", "by_charge": {"+4": {"nearest_atoms_Å": {"P": [2.39, 2.39, 2.39, 2.39]}, "largest_move_of_a_host_atom_Å": 0.29, "the_cell's_moment_μB": 1, "moment_on_the_guest_μB": 0.37, "highest_filled_orbital": {"eV": 0.74, "percent_on_the_guest": 53}, "lowest_empty_orbital": {"eV": 1.13, "percent_on_the_guest": 46}}, "+2": {"nearest_atoms_Å": {"Al": [2.68, 2.69], "P": [2.72, 2.74, 2.76, 2.78, 2.78, 2.87], "In": [2.79, 2.8]}, "largest_move_of_a_host_atom_Å": 0.35, "the_cell's_moment_μB": 3, "moment_on_the_guest_μB": 1.5, "highest_filled_orbital": {"eV": 0.42, "percent_on_the_guest": 60}, "lowest_empty_orbital": {"eV": 1.41, "percent_on_the_guest": 55}}, "+1": {"nearest_atoms_Å": {"Al": [2.65, 2.66], "P": [2.72, 2.76, 2.77, 2.81, 2.81, 2.82], "In": [2.76, 2.77]}, "largest_move_of_a_host_atom_Å": 0.33, "the_cell's_moment_μB": 2, "moment_on_the_guest_μB": 1.02, "highest_filled_orbital": {"eV": 1.15, "percent_on_the_guest": 61}, "lowest_empty_orbital": {"eV": 1.69, "percent_on_the_guest": 55}}, "0": {"nearest_atoms_Å": {"Al": [2.66, 2.68], "P": [2.69, 2.74, 2.75, 2.78, 2.84, 2.96], "In": [2.7, 2.74]}, "largest_move_of_a_host_atom_Å": 0.28, "the_cell's_moment_μB": 1, "moment_on_the_guest_μB": 0.55, "highest_filled_orbital": {"eV": 1.35, "percent_on_the_guest": 55}, "lowest_empty_orbital": {"eV": 1.95, "percent_on_the_guest": 62}}, "-1": {"nearest_atoms_Å": {"Al": [2.62, 2.62], "In": [2.7, 2.71], "P": [2.72, 2.75, 2.77, 2.79, 2.81, 2.98]}, "largest_move_of_a_host_atom_Å": 0.27, "the_cell's_moment_μB": 0, "highest_filled_orbital": {"eV": 1.6, "percent_on_the_guest": 66}, "lowest_empty_orbital": {"eV": 2.24, "percent_on_the_guest": 19}}}}, "HSE06": {"moments_and_shares": "Hirshfeld's and Voronoi's, in our DFT code", "by_charge": {"+4": {"nearest_atoms_Å": {"P": [2.39, 2.4, 2.4, 2.4]}, "largest_move_of_a_host_atom_Å": 0.29, "the_cell's_moment_μB": 1, "moment_on_the_guest_μB": 0.43, "highest_filled_orbital": {"eV": 0.75, "percent_on_the_guest": 31}, "lowest_empty_orbital": {"eV": 1.56, "percent_on_the_guest": 24}}, "+2": {"nearest_atoms_Å": {"P": [2.69, 2.72, 2.74, 2.75, 2.76, 2.86], "Al": [2.7, 2.7], "In": [2.81, 2.82]}, "largest_move_of_a_host_atom_Å": 0.37, "the_cell's_moment_μB": 3, "moment_on_the_guest_μB": 1.73, "highest_filled_orbital": {"eV": 0.44, "percent_on_the_guest": 41}, "lowest_empty_orbital": {"eV": 1.9, "percent_on_the_guest": 26}}, "+1": {"nearest_atoms_Å": {"Al": [2.66, 2.66], "P": [2.69, 2.76, 2.76, 2.79, 2.8, 2.8], "In": [2.78, 2.79]}, "largest_move_of_a_host_atom_Å": 0.35, "the_cell's_moment_μB": 2, "moment_on_the_guest_μB": 1.18, "highest_filled_orbital": {"eV": 1.24, "percent_on_the_guest": 36}, "lowest_empty_orbital": {"eV": 2.2, "percent_on_the_guest": 30}}, "0": {"nearest_atoms_Å": {"Al": [2.66, 2.68], "P": [2.67, 2.74, 2.76, 2.77, 2.83, 2.96], "In": [2.72, 2.74]}, "largest_move_of_a_host_atom_Å": 0.29, "the_cell's_moment_μB": 1, "moment_on_the_guest_μB": 0.64, "highest_filled_orbital": {"eV": 1.45, "percent_on_the_guest": 34}, "lowest_empty_orbital": {"eV": 2.46, "percent_on_the_guest": 32}}, "-1": {"nearest_atoms_Å": {"Al": [2.62, 2.62], "In": [2.71, 2.72], "P": [2.72, 2.75, 2.77, 2.78, 2.8, 2.98]}, "largest_move_of_a_host_atom_Å": 0.28, "the_cell's_moment_μB": 0, "highest_filled_orbital": {"eV": 1.67, "percent_on_the_guest": 40}, "lowest_empty_orbital": {"eV": 2.62, "percent_on_the_guest": 6}}}}, "DD-RSH-CAM": {"moments_and_shares": "Hirshfeld's and Voronoi's, in our DFT code", "by_charge": {"+5": {"nearest_atoms_Å": {"P": [2.38, 2.38, 2.38, 2.38]}, "largest_move_of_a_host_atom_Å": 0.31, "the_cell's_moment_μB": 0, "highest_filled_orbital": {"eV": -0.58, "percent_on_the_guest": 0}, "lowest_empty_orbital": {"eV": 1.49, "percent_on_the_guest": 24}}, "+4": {"nearest_atoms_Å": {"P": [2.4, 2.4, 2.4, 2.41]}, "largest_move_of_a_host_atom_Å": 0.3, "the_cell's_moment_μB": 1, "moment_on_the_guest_μB": 0.44, "highest_filled_orbital": {"eV": 0.69, "percent_on_the_guest": 30}, "lowest_empty_orbital": {"eV": 1.69, "percent_on_the_guest": 23}}, "+2": {"nearest_atoms_Å": {"P": [2.68, 2.72, 2.74, 2.75, 2.75, 2.86], "Al": [2.69, 2.7], "In": [2.83, 2.84]}, "largest_move_of_a_host_atom_Å": 0.38, "the_cell's_moment_μB": 3, "moment_on_the_guest_μB": 1.75, "highest_filled_orbital": {"eV": 0.38, "percent_on_the_guest": 40}, "lowest_empty_orbital": {"eV": 2.05, "percent_on_the_guest": 25}}, "+1": {"nearest_atoms_Å": {"Al": [2.66, 2.66], "P": [2.68, 2.75, 2.76, 2.78, 2.8, 2.8], "In": [2.79, 2.81]}, "largest_move_of_a_host_atom_Å": 0.36, "the_cell's_moment_μB": 2, "moment_on_the_guest_μB": 1.21, "highest_filled_orbital": {"eV": 1.25, "percent_on_the_guest": 35}, "lowest_empty_orbital": {"eV": 2.37, "percent_on_the_guest": 29}}, "0": {"nearest_atoms_Å": {"Al": [2.66, 2.68], "P": [2.66, 2.73, 2.75, 2.76, 2.82, 2.96], "In": [2.74, 2.76]}, "largest_move_of_a_host_atom_Å": 0.3, "the_cell's_moment_μB": 1, "moment_on_the_guest_μB": 0.66, "highest_filled_orbital": {"eV": 1.45, "percent_on_the_guest": 34}, "lowest_empty_orbital": {"eV": 2.6, "percent_on_the_guest": 31}}, "-1": {"nearest_atoms_Å": {"Al": [2.62, 2.62], "P": [2.7, 2.74, 2.76, 2.77, 2.79, 2.98], "In": [2.73, 2.74]}, "largest_move_of_a_host_atom_Å": 0.29, "the_cell's_moment_μB": 0, "highest_filled_orbital": {"eV": 1.63, "percent_on_the_guest": 39}, "lowest_empty_orbital": {"eV": 2.73, "percent_on_the_guest": 6}}}}}, "structure": {"host": {"relaxed_in": "r²SCAN", "relaxed_by": "our DFT code", "cell": {"a": 4.016, "c": 5.694}, "sites": [["In", "1a", 0, 0, 0], ["Al", "1c", 0.5, 0.5, 0.5], ["P", "2g", 0, 0.5, 0.2724]], "starting_structure": "a calculated one, made by putting other elements into a structure from the Materials Project or the Crystallography Open Database and relaxing it with the learned potential PET-OMat"}, "defect_in_r²SCAN": {"supercell_vectors_Å": [[-4.016, -8.033, -5.694], [4.016, -8.033, 5.694], [-8.033, 4.016, 5.694]], "the_16_nearest_atoms_from_the_guest_by_charge_Å": {"+4": [["P", 0.02, 2.0, -1.31], ["P", -2.0, 0.02, 1.31], ["P", 2.0, -0.04, 1.31], ["P", -0.04, -2.01, -1.3], ["Al", 2.13, 2.12, -0.02], ["Al", 2.12, -2.13, 0.0], ["Al", -2.14, 2.13, 0.01], ["Al", -2.13, -2.15, -0.01], ["In", 0.0, 0.0, 3.13], ["In", -0.01, -0.01, -3.13], ["P", 2.0, 4.04, 1.31], ["P", -4.03, 2.0, -1.34], ["P", 1.96, -4.07, 1.29], ["P", -2.0, 4.04, 1.33], ["P", -4.05, -2.02, -1.31], ["P", 4.07, -2.01, -1.29]], "+2": [["Al", 0.03, 2.16, 1.59], ["Al", 0.01, -2.16, 1.59], ["P", -0.01, -0.01, 2.72], ["P", -1.92, 1.94, 0.15], ["P", -1.94, -1.95, 0.18], ["P", 1.95, -1.97, 0.15], ["P", 1.96, 1.97, 0.14], ["In", -2.27, -0.01, -1.62], ["In", 2.3, -0.01, -1.6], ["P", 0.03, 0.01, -2.87], ["In", -1.94, -3.98, -1.38], ["Al", -3.98, 1.94, 1.41], ["In", -1.97, 3.98, -1.4], ["Al", 0.01, -2.01, -4.22], ["Al", 0.0, 2.03, -4.23], ["Al", 4.01, -1.98, 1.44]], "+1": [["Al", 0.02, 2.15, 1.56], ["Al", 0.02, -2.16, 1.56], ["P", 0.0, -0.01, 2.72], ["P", -1.95, 1.95, 0.19], ["In", 2.31, -0.01, -1.51], ["In", -2.29, -0.02, -1.55], ["P", -1.95, -1.96, 0.21], ["P", 1.97, 1.99, 0.19], ["P", 0.01, 0.01, -2.81], ["P", 1.98, -1.99, 0.2], ["Al", 0.0, -2.0, -4.16], ["In", -1.94, -3.98, -1.35], ["Al", 0.0, 2.01, -4.18], ["In", -1.98, 3.97, -1.37], ["Al", -4.0, 1.94, 1.42], ["In", 1.97, 4.03, -1.36]], "0": [["Al", 0.07, -2.16, 1.55], ["Al", 0.01, 2.16, 1.58], ["P", 0.02, 0.0, 2.69], ["In", -2.17, 0.02, -1.61], ["P", -1.9, -1.96, 0.24], ["In", 2.26, -0.04, -1.56], ["P", -1.91, 1.96, 0.25], ["P", 1.96, 1.97, 0.2], ["P", 2.01, -2.0, 0.2], ["P", 0.08, -0.01, -2.96], ["In", -1.9, -3.95, -1.33], ["In", -1.95, 3.94, -1.35], ["Al", -3.96, 1.95, 1.43], ["In", 1.99, 3.98, -1.38], ["Al", -3.97, -1.98, 1.44], ["Al", 0.03, -2.02, -4.22]], "-1": [["Al", 0.03, -2.11, 1.55], ["Al", 0.02, 2.09, 1.58], ["In", -2.17, -0.02, -1.6], ["In", 2.21, -0.01, -1.58], ["P", 0.0, -0.02, 2.72], ["P", -1.93, 1.94, 0.23], ["P", -1.93, -1.98, 0.24], ["P", 1.95, 1.98, 0.22], ["P", 1.98, -1.98, 0.2], ["P", 0.04, -0.01, -2.98], ["In", -1.97, 3.92, -1.36], ["In", -1.95, -3.94, -1.34], ["In", 1.98, 3.95, -1.37], ["Al", -3.97, 1.94, 1.42], ["In", 2.0, -3.98, -1.36], ["Al", -3.97, -1.98, 1.45]]}}}, "notes": {"on all the methods": ["Charges from +5 to −1 were calculated, in a supercell of 48 atoms whose images lie 10.6 Å apart. There, at one mean-value k-point, away from Γ, VASP relaxed 217 defect structures with PBEsol, and then, with r²SCAN, the best at each charge that the defect held. A relaxation stops, often at its first step in the second functional, once it is predicted to gain under 4 meV more in the first or 8 meV in the second (16 after its first step), and that gain is counted. One that runs out of steps may have up to 50 meV left. The size correction (after Kumagai and Oba) uses a static permittivity of 10.9 to 11.0 by axis. Of the structures in PBEsol, 160 began from random places, at charges of +5, +4, +3, +2, +1, 0 and −1. An earlier best structure at each such charge was also relaxed further in PBEsol, towards a tolerance of 0.2 meV. Where PBEsol left other forms near the best there, the lowest few were relaxed in r²SCAN too. Last, six in PBEsol began from the best structure of a nearby charge. That stage found no clearly lower state that is counted.", "Only its likeliest places and some random ones were calculated, so a lower one may have been missed.", "A guest that takes a host atom's site, and leaves that atom between the others, can count as this defect too, but the search often misses such forms. The values aren't compared with those of the two as separate defects, which may cost less.", "Only the nearest neighbours are listed, so longer bonds may be left out.", "Every value leaves out spin–orbit coupling, which in r²SCAN narrows the host's gap by 0.05 eV (3%). It is strong in the 5d shell of Ta, so any level or spin that involves that shell is less sure.", "The host was relaxed with its symmetry kept. On a coarser k-mesh that both codes took, VASP's gap with the supercell's PAW files differs from our DFT code's in HSE06 by +0.003 eV (+0.1%), and in DD-RSH-CAM by +0.011 eV (+0.5%).", "DD-RSH-CAM's share of exact exchange comes from the electronic permittivity in r²SCAN, and wasn't made self-consistent. Fitted to the screening in the random-phase approximation on r²SCAN's bands, its inverse range is 1.22 Å⁻¹.", "The search can still miss a lower structure. In 91 settled defects of a random sample, twelve further random starting structures at each charge that they held lowered the least energy at some Fermi level by over 0.1 eV in 11, in r²SCAN's first supercell. The median of those falls was 0.4 eV (17% of the gap), and the largest 1.9 eV. Counting unstable charges too, 27 of 424 states fell by over 0.1 eV. This record's search had one more round than was tested there, and how often that still misses a structure wasn't measured.", "To scale any error here, 0.1 eV is 4.4% of this crystal's gap in HSE06. The tests and other runs of ours that the methods' notes cite mostly used earlier builds of the programs."], "on r²SCAN": ["Aligned by the mean electrostatic potential, HSE06's valence-band top lies 0.27 eV below r²SCAN's, and its conduction-band bottom 0.08 eV above r²SCAN's, whose gap is 1.92 eV with the supercell's settings. Unless it is said below, a deep level stays put while those edges move, so its depth changes by that edge's shift.", "With r²SCAN, VASP also relaxed the states that are stable or nearly so in a larger supercell, of 96 atoms whose images lie 13.9 Å apart, and corrected them likewise. That changed their energies by −0.08 eV at +5, −0.03 eV at +4, +0.01 eV at +3, +0.09 eV at +2, +0.07 eV at +1, +0.13 eV at 0 and +0.13 eV at −1. The results include those changes, while the structures and the relaxation that follows a capture are the first cell's. Any other charge takes the change of the nearest one that was repeated. Counting from the valence-band top, the first cell alone gave (+4/+2) at 0.28 eV; (+2/+1) at 1.14 eV; (+1/0) at 1.64 eV; (0/−1) at 2.18 eV.", "The level (+4/+2) takes more than one electron at once, but there the charge +3 lies 0.00 eV higher, so near that a negative U isn't shown.", "At a charge of +2, with three unpaired electrons and 82% of the atoms' spin on one Ta, it has 2 Al at 2.68 Å, 6 P at 2.72 to 2.87 Å and 2 In at 2.80 Å. At a charge of +4, with one unpaired electron and 70% of the atoms' spin on one Ta, it has 4 P at 2.39 Å. At a charge of +1, with two unpaired electrons and 81% of the atoms' spin on one Ta, it has 2 Al at 2.66 Å, 6 P at 2.72 to 2.82 Å and 2 In at 2.77 Å. At a charge of 0, with one unpaired electron and 82% of the atoms' spin on one Ta, it has 2 Al at 2.67 Å, 6 P at 2.69 to 2.96 Å and 2 In at 2.70 to 2.74 Å. At a charge of −1, it has 2 Al at 2.62 Å, 2 In at 2.71 Å and 6 P at 2.72 to 2.98 Å.", "These energies put the crystal 14 meV per atom above its competing phases of other formulas, which is within the functional's error, so it is taken as level with them, which narrows the chemical potentials' range or fixes them. From its element at 0 K, whatever else that would form, it costs 1.29 eV less.", "At a charge of +2 the defect can capture an electron from the conduction-band bottom, which frees 1.15 eV. The atoms then move, by 1.4 amu^½ Å in mass-weighted distance, and give 0.14 eV to phonons, so the emission peaks at 1.01 eV. Of that relaxation, 0.05 eV is the correction for the cell's size, mostly for the ions' polarisation beyond it. The motion and its forces are only those within the cell. By the forces that set off that motion, the phonons' mean energy is 37 meV, and so the Huang–Rhys factor is 3.8. That makes the band 0.17 eV wide at half its height in the cold, and 0.21 eV at 300 K. The two states' parabolas cross 1.9 eV up, which is the classical barrier to capture without light. Any error in HSE06's gap passes into these energies. Stiff modes rule the phonons' mean energy, so the Huang–Rhys factor is a lower bound. This isn't the light of a transition within Ta's own d or f shells, which wasn't calculated. In our tests of an earlier version of this method in GaN, emission peaks were 0.15 to 0.9 eV too low, or 4 to 26% of its gap.", "Where Ta has a partly filled d or f shell, its levels are less sure, since r²SCAN misplaces such a shell.", "The size correction reaches 4.6 eV in the first supercell, so the energy at a charge of +5, +4 and +3 is less sure. The level (0/−1) lies so near the conduction-band bottom that the charge −1 may not be stable.", "The chemical potentials rest on energies at 0 K in r²SCAN, by our DFT code, of the elements, the host and any competing phases, each relaxed within its symmetry and searched for lower magnetic states in small cells. Those phases were picked from lists of known and predicted crystals by earlier calculations and learned potentials' estimates, so one may have been missed. Unmeasured cells that seem to be only the host with a little of the guest weren't counted."], "on HSE06": ["Our DFT code then relaxed the perfect cell and nine of the defect's structures in HSE06, on the same lattice. The perfect cell's atoms hardly moved. The valence-band top and the gap of 2.27 eV are HSE06's by our DFT code for the crystal's own cell, whose atoms were relaxed likewise, but on a k-mesh and with its symmetry kept. That hardly changed the gap.", "At each structure's end our DFT code searched for a lower electronic state, with the net spin free. The atoms were held in that search, so it can miss a state that is lower only once they have moved. For the states that count it found none more than 0.03 eV lower.", "With r²SCAN, VASP also relaxed the states that are stable or nearly so in a larger supercell, of 96 atoms whose images lie 13.9 Å apart, and corrected them likewise. That changed their energies by −0.08 eV at +5, −0.03 eV at +4, +0.01 eV at +3, +0.09 eV at +2, +0.07 eV at +1, +0.13 eV at 0 and +0.13 eV at −1. HSE06 wasn't run in that cell, and its energies at those charges are given the same changes. Any other charge takes the change of the nearest one that was repeated.", "As the Fermi level rises through the gap, the defect's charge goes from +4 to +2, then +1, then 0, then −1. (+4/+2) lies 0.28 eV above the valence-band top and 1.99 eV below the conduction-band bottom. It takes more than one electron at once, but there the charge +3 lies 0.03 eV higher, so near that a negative U isn't shown. (+2/+1) lies 1.15 eV above the valence-band top and 1.12 eV below the conduction-band bottom. (+1/0) lies 1.74 eV above the valence-band top and 0.52 eV below the conduction-band bottom. (0/−1) lies 2.22 eV above the valence-band top and 0.05 eV below the conduction-band bottom.", "Counting from the valence-band top, the study from r²SCAN's energies, in the same gap, has (+4/+2) at 0.34 eV; (+2/+1) at 1.12 eV; (+1/0) at 1.70 eV; (0/−1) at 2.18 eV.", "At a charge of +4, with one unpaired electron and 43% of the atoms' spin on one Ta, it has 4 P at 2.40 Å. At a charge of +2, with three unpaired electrons and 58% of the atoms' spin on one Ta, it has 6 P at 2.69 to 2.86 Å, 2 Al at 2.70 Å and 2 In at 2.82 Å. At a charge of +1, with two unpaired electrons and 59% of the atoms' spin on one Ta, it has 2 Al at 2.66 Å, 6 P at 2.69 to 2.80 Å and 2 In at 2.78 Å. At a charge of 0, with one unpaired electron and 63% of the atoms' spin on one Ta, it has 2 Al at 2.67 Å, 6 P at 2.67 to 2.96 Å and 2 In at 2.72 to 2.74 Å. At a charge of −1, it has 2 Al at 2.62 Å, 2 In at 2.72 Å and 6 P at 2.72 to 2.98 Å.", "The defect's own relaxation in HSE06 gained 0.01 eV at +5, 0.01 eV at +4, 0.01 eV at +3, 0.02 eV at +2, 0.01 eV at +1, 0.01 eV at 0 and 0.01 eV at −1.", "At a charge of +1 the defect can capture a hole from the valence-band top, which frees 1.15 eV. The atoms then move, by 1.5 amu^½ Å in mass-weighted distance, and give 0.16 eV to phonons, so the emission peaks at 0.99 eV. Of that relaxation, 0.06 eV is the correction for the cell's size, mostly for the ions' polarisation beyond it. The motion and its forces are only those within the cell. By the forces that set off that motion, the phonons' mean energy is 38 meV, and so the Huang–Rhys factor is 4.2. That makes the band 0.18 eV wide at half its height in the cold, and 0.23 eV at 300 K. The two states' parabolas cross 1.5 eV up, which is the classical barrier to capture without light. Any error in HSE06's gap passes into these energies. Stiff modes rule the phonons' mean energy, so the Huang–Rhys factor is a lower bound. This isn't the light of a transition within Ta's own d or f shells, which wasn't calculated. This hybrid's light, as it's calculated here, wasn't checked against measurement.", "Where Ta has a partly filled d or f shell, its levels are less sure, since its starting structures and spins come from semilocal functionals, and a hybrid too can misplace such a shell. That near the valence-band top, and at so high a charge, (+4/+2) may not lie in the gap at all, given the error of the correction for the cell's size.", "The level (0/−1) lies so near the conduction-band bottom that the charge −1 may not be stable."], "on DD-RSH-CAM": ["Our DFT code then relaxed the perfect cell and nine of the defect's structures in DD-RSH-CAM, on the same lattice. The perfect cell's atoms moved by up to 0.01 Å, which gained 0.00 eV, and the defect's structures were given the same moves beforehand. The valence-band top and the gap of 2.38 eV are DD-RSH-CAM's by our DFT code for the crystal's own cell, whose atoms were relaxed likewise, but on a k-mesh and with its symmetry kept. That hardly changed the gap. DD-RSH-CAM's share of exact exchange falls from 100% at short range to 12% at long range, which is the inverse of the crystal's electronic permittivity, and is half way between at 0.4 Å.", "At each structure's end our DFT code searched for a lower electronic state, with the net spin free. The atoms were held in that search, so it can miss a state that is lower only once they have moved. For the states that count it found none more than 0.03 eV lower.", "With r²SCAN, VASP also relaxed the states that are stable or nearly so in a larger supercell, of 96 atoms whose images lie 13.9 Å apart, and corrected them likewise. That changed their energies by −0.08 eV at +5, −0.03 eV at +4, +0.01 eV at +3, +0.09 eV at +2, +0.07 eV at +1, +0.13 eV at 0 and +0.13 eV at −1. DD-RSH-CAM wasn't run in that cell, and its energies at those charges are given the same changes. Any other charge takes the change of the nearest one that was repeated.", "As the Fermi level rises through the gap, the defect's charge goes from +5 to +4, then +2, then +1, then 0, then −1. (+5/+4) lies 0.02 eV above the valence-band top and 2.36 eV below the conduction-band bottom. (+4/+2) lies 0.31 eV above the valence-band top and 2.07 eV below the conduction-band bottom. It takes more than one electron at once, but there the charge +3 lies 0.05 eV higher, so near that a negative U isn't shown. (+2/+1) lies 1.23 eV above the valence-band top and 1.14 eV below the conduction-band bottom. (+1/0) lies 1.83 eV above the valence-band top and 0.55 eV below the conduction-band bottom. (0/−1) lies 2.27 eV above the valence-band top and 0.10 eV below the conduction-band bottom.", "Counting from the valence-band top, the study from r²SCAN's energies, in HSE06's gap of 2.3 eV, has (+4/+2) at 0.34 eV; (+2/+1) at 1.12 eV; (+1/0) at 1.70 eV; (0/−1) at 2.18 eV. That puts (+4/+2) 1.92 eV, (+2/+1) 1.15 eV, (+1/0) 0.57 eV and (0/−1) 0.09 eV below HSE06's conduction-band bottom.", "At a charge of +4, with one unpaired electron and 44% of the atoms' spin on one Ta, it has 4 P at 2.40 Å. At a charge of +2, with three unpaired electrons and 58% of the atoms' spin on one Ta, it has 6 P at 2.68 to 2.86 Å, 2 Al at 2.70 Å and 2 In at 2.83 Å. At a charge of +5, it has 4 P at 2.38 Å. At a charge of +1, with two unpaired electrons and 60% of the atoms' spin on one Ta, it has 2 Al at 2.66 Å, 6 P at 2.68 to 2.80 Å and 2 In at 2.80 Å. At a charge of 0, with one unpaired electron and 64% of the atoms' spin on one Ta, it has 2 Al at 2.67 Å, 6 P at 2.66 to 2.96 Å and 2 In at 2.75 Å.", "The defect's own relaxation in DD-RSH-CAM gained 0.01 eV at +5, 0.01 eV at +4, 0.01 eV at +3, 0.02 eV at +2, 0.02 eV at +1, 0.02 eV at 0 and 0.02 eV at −1.", "At a charge of +1 the defect can capture a hole from the valence-band top, which frees 1.23 eV. The atoms then move, by 1.5 amu^½ Å in mass-weighted distance, and give 0.16 eV to phonons, so the emission peaks at 1.08 eV. Of that relaxation, 0.06 eV is the correction for the cell's size, mostly for the ions' polarisation beyond it. The motion and its forces are only those within the cell. By the forces that set off that motion, the phonons' mean energy is 38 meV, and so the Huang–Rhys factor is 4.1. That makes the band 0.18 eV wide at half its height in the cold, and 0.23 eV at 300 K. The two states' parabolas cross 1.9 eV up, which is the classical barrier to capture without light. Any error in DD-RSH-CAM's gap passes into these energies. Stiff modes rule the phonons' mean energy, so the Huang–Rhys factor is a lower bound. This isn't the light of a transition within Ta's own d or f shells, which wasn't calculated. This hybrid's light, as it's calculated here, wasn't checked against measurement.", "Where Ta has a partly filled d or f shell, its levels are less sure, since its starting structures and spins come from semilocal functionals, and a hybrid too can misplace such a shell. That near the valence-band top, and at so high a charge, (+5/+4) may not lie in the gap at all, given the error of the correction for the cell's size. At a charge of +5 the correction for the cell's size is 4.1 eV. It takes the charge as a point, and hasn't been tested here at so high a charge, so what rests on that state is less sure than usual.", "The level (0/−1) lies so near the conduction-band bottom that the charge −1 may not be stable."]}, "run_times": ["HSE06 single point, with a search for lower states, in our DFT code, 2 runs (48 to 49 atoms): 66 to 128 s each on 8 vCPUs (AMD EPYC).", "HSE06 relaxation, with a search for lower states, in our DFT code, 10 runs (48 to 49 atoms): 31 to 1,014 s each on 8 vCPUs (AMD EPYC, Intel Xeon).", "HSE06 band edges of the host in our DFT code (4 atoms): 3 s on 16 vCPUs (AMD EPYC).", "HSE06 relaxation of the host's own cell in our DFT code (4 atoms): 10 s on 8 vCPUs (Intel Xeon).", "HSE06 band edges of the host in our DFT code (4 atoms): 5 s on 8 vCPUs (AMD EPYC).", "DD-RSH-CAM single point, with a search for lower states, in our DFT code, 2 runs (48 to 49 atoms): 85 to 257 s each on 8 vCPUs (AMD EPYC, Intel Xeon).", "DD-RSH-CAM relaxation, with a search for lower states, in our DFT code, 10 runs (48 to 49 atoms): 56 to 1,057 s each on 8 vCPUs (AMD EPYC, Intel Xeon).", "DD-RSH-CAM band edges of the host in our DFT code (4 atoms): 5 s on 16 vCPUs (AMD EPYC).", "DD-RSH-CAM relaxation of the host's own cell in our DFT code (4 atoms): 28 s on 8 vCPUs (Intel Xeon).", "DD-RSH-CAM band edges of the host in our DFT code (4 atoms): 12 s on 8 vCPUs (Intel Xeon).", "HSE06 single point of a reference in our DFT code (1 atoms): 13 s on 8 vCPUs (AMD EPYC).", "r²SCAN single point, with a search for lower states, in our DFT code, 6 runs (48 to 49 atoms): 32 to 100 s each on 8 vCPUs (AMD EPYC, Intel Xeon).", "r²SCAN single point of a reference in our DFT code (1 atoms): 5 s on 8 vCPUs (Intel Xeon).", "G₀W₀ of the host in our DFT code (4 atoms): 7 s on 16 vCPUs (AMD EPYC).", "G₀W₀ of a doped supercell in our DFT code (49 atoms): 102 s on 16 vCPUs (Intel Xeon)."]}